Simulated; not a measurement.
{"formula": "La3Au4Al4", "space_group": "Immm", "property": "plasma frequency and Fermi velocity", "method": {"name": "r²SCAN", "program": "The DFT code and BoltzTraP2 26.3.1", "known_error": "In our tests on 28 metals, its plasma frequencies missed the measured ones by 13% in the median and were mostly too high, most of all in the magnets Fe and FeSn, at 1.7 and 2.6 times the measured."}, "notes": ["BoltzTraP2 interpolated the bands from 1013 irreducible k-points. The sums over the Fermi surface are at 300 K, without spin–orbit coupling. The plasma frequency is Drude's, unscreened. All electrons are taken to have one mean free path λ, which isn't calculated. Correlations that make electrons heavier are left out."], "structure": {"cell": {"a": 4.287, "b": 4.406, "c": 26.813}, "sites": [["La", "2a", 0, 0, 0], ["La", "4j", 0.5, 0, 0.3499], ["Au", "4i", 0, 0, 0.4475], ["Au", "4j", 0.5, 0, 0.1963], ["Al", "4i", 0, 0, 0.2504], ["Al", "4j", 0.5, 0, 0.1005]], "relaxed_in": "r²SCAN", "starting_structure": "a calculated one from the Alexandria database"}, "values": {"plasma_frequency_eV": 4.02, "rms_fermi_velocity_1e5_m_per_s": 4.75, "resistivity_times_mean_free_path_1e-16_ohm_m2": 15.0, "lowest_plasma_frequency_eV": 3.06, "highest_plasma_frequency_eV": 4.46, "resistivity_times_mean_free_path_along_best_axis_1e-16_ohm_m2": 11.8, "resistivity_times_mean_free_path_along_worst_axis_1e-16_ohm_m2": 26.3}, "ground_state": {"method": "r²SCAN", "program": "dft", "energy_above_hull_meV_per_atom": 9, "magnetic_order": "none"}, "notes_on_the_results": {"notes": ["The plasma frequency is 4.46 eV along b, 4.40 along a and 3.06 along c, with a root mean square of 4.02. On their own k-mesh, these sums have 0.63 states per eV and atom at the Fermi level.", "The resistivity times λ is 11.8 × 10⁻¹⁶ Ω m² along a, 13.1 along b and 26.3 along c, with a harmonic mean of 15.0."]}, "run_times": {"this_property": ["r²SCAN single point with band energies, 7 runs (11 atoms, 200 k-points): from 11 s (bands at 67 k-points) to 37 s (bands at 1,013 k-points) on 16 vCPUs (AMD EPYC), summing to 2.6 min.", "BoltzTraP2, band interpolation and Boltzmann transport, 4 runs (11 atoms, 9 bands): from 3 s (67 irreducible k-points) to 8 s (1,013 irreducible k-points) on 4 vCPUs (Intel Xeon), summing to 20 s.", "Together these used 43 vCPU-minutes."]}}